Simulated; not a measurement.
{"formula": "Hf2MoAl3", "space_group": "R-3m", "property": "relaxed structure and formation energy", "method": {"name": "r²SCAN", "program": "dft", "known_error": "On alloys and other crystals with few anions or none in our tests, it missed measured formation enthalpies by 0.05 eV per atom and volumes by 1.5% on average. Its competing phases and elements may have used any of our builds. Put on one zero, their energies agreed within 0.13 meV per atom in nine of ten, but about one magnetic run in fifty ended in another state."}, "notes": ["A learned potential took the relaxation's first steps, and DFT finished it. No distortion of lower symmetry was looked for, except any that an order of spins or orbitals brings, so the crystal may be unstable against one.", "The values with spin–orbit coupling rest on a further run, with no atom moved. All the others leave it out.", "The hull is built from a list of measured and predicted phases of these elements, in the same method. Most of those were relaxed by a learned potential and then loosely by DFT, which in a few left the potential's cell as it was.", "In our tests the cohesive energies of 22 transition metals missed by 0.4 eV per atom on average, and a compound carries its elements' errors in proportion.", "The states at the Fermi level are averaged over about 0.1 eV.", "The formation energy is relative to hcp Hf, bcc Mo and fcc Al.", "Our list of phases has no other structure of this formula, so none was compared."], "values": {"formation_energy_eV_per_atom": -0.453, "energy_above_hull_meV_per_atom": 0, "cohesive_energy_eV_per_atom": 5.31, "band_gap_eV": 0.0, "states_at_fermi_level_per_eV_per_atom": 0.61, "unenhanced_sommerfeld_coefficient_mJ_per_K2_per_mol_of_atoms": 1.44, "density_g_per_cm3": 8.47, "volume_Å3_per_atom": 17.44, "magnetic_order": "none", "formation_energy_with_spin_orbit_eV_per_atom": -0.456, "band_gap_with_spin_orbit_eV": 0.0, "states_at_fermi_level_with_spin_orbit_per_eV_per_atom": 0.62, "dimensions_of_bonding": 3, "is_polar": false, "nearest_neighbours_Å": {"Al–Al": 2.63, "Mo–Al": 2.66, "Hf–Al": 3.08}, "neighbours": {"Hf": "9 Al (3 at 3.08 and 6 at 3.12 Å), 3 Mo at 3.08 Å and 4 Hf (3 at 3.20 and 1 at 3.36 Å)", "Mo": "6 Al at 2.66 Å and 6 Hf at 3.08 Å [icosahedron]", "Al": "4 Al at 2.63 Å, 2 Mo at 2.66 Å and 6 Hf (2 at 3.08 and 4 at 3.12 Å) [icosahedron]"}, "lowest_mixture_of_other_formulas": [{"formula": "Hf4Mo3Al5", "space_group": "P-6m2", "share_of_atoms": 0.667, "formation_energy_eV_per_atom": -0.413, "structure_is_from": "our own calculations"}, {"formula": "HfAl2", "space_group": "P6_3/mmc", "share_of_atoms": 0.333, "formation_energy_eV_per_atom": -0.512, "structure_is_from": "the Materials Project"}], "energy_above_that_mixture_meV_per_atom": -7}, "structure": {"cell": {"a": 5.264, "c": 13.078}, "sites": [["Hf", "6c", 0, 0, 0.3715], ["Mo", "3a", 0, 0, 0], ["Al", "9d", 0.5, 0, 0.5]], "relaxed_in": "r²SCAN", "before_relaxation": {"source": "a calculated one from the Alexandria database", "space_group": "R-3m", "cell": {"a": 5.287, "c": 13.095}, "sites": [["Hf", "6c", 0, 0, 0.371], ["Mo", "3a", 0, 0, 0], ["Al", "9d", 0.5, 0, 0.5]]}}, "notes_on_the_results": {"notes": ["The relaxed crystal is itself among the listed phases, one from Alexandria.", "No lower state came from starting with parallel or opposed spins."]}, "run_times": {"relaxation_and_ground_state": ["The learned potential PET-MAD, first guess at the structure, which DFT may not use (6 atoms): 13 s on 4 vCPUs (AMD EPYC).", "r²SCAN single point, 12 runs: from 4 s (6 atoms, 400 k-points, light settings) to 43 s (12 atoms, 200 k-points, spin-polarised, light settings) on 4 vCPUs, summing to 3.1 min.", "r²SCAN relaxation (6 atoms, 7×7×7 k-mesh, 5 steps): 10 s on 4 vCPUs (AMD EPYC 9R45).", "r²SCAN single point with band energies (6 atoms, 432 k-points, bands at 209 k-points): 14 s on 4 vCPUs (Intel Xeon 6975P-C).", "r²SCAN single point with density of states (6 atoms, 6×6×6 k-mesh, 12×12×12 k-mesh for the density of states): 7 s on 4 vCPUs (Intel Xeon 6975P-C).", "r²SCAN+SOC single point with density of states (6 atoms, 6×6×6 k-mesh, 12×12×12 k-mesh for the density of states): 33 s on 4 vCPUs (Intel Xeon 6975P-C).", "Together these used 17 vCPU-minutes."]}}